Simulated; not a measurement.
{"formula": "CeB6", "space_group": "Pm-3m", "property": "a calculation that gave no result", "of": "the elastic constants, and the bulk, shear and Young's moduli, in HSE06", "method": {"name": "small strains in HSE06, starting from the crystal as relaxed in HSE06+D3", "program": "dft", "in_general": "The crystal is relaxed in HSE06, with D3 dispersion if its ground state is in HSE06+D3 or has layers, chains or molecules, and strained slightly along each independent direction, in its magnetic order. Each cell's atoms are relaxed on a coarse k-mesh, and r²SCAN's change of stress on a fine one corrects for that, except in magnetic, correlated or nearly gapless insulators. The moduli are Hill's means at 0 K. The DFT code relaxes the crystal and each strained cell's atoms, and gives the stresses. Our own scripts combine them and fit the constants."}, "notes": ["Its times may leave out other runs that it had begun."], "structure": {"cell": {"a": 4.088}, "sites": [["Ce", "1a", 0, 0, 0], ["B", "6f", 0.1997, 0.5, 0.5]], "relaxed_in": "HSE06+D3", "starting_structure": "a measured one from the Crystallography Open Database"}, "notes_on_the_results": {"notes": ["The electrons did not reach self-consistency."]}, "run_times": {"this_calculation": ["r²SCAN+rVV10 relaxation in a fixed cell for the elastic constants, 5 runs (14 atoms, 1,400 k-points, spin-polarised): from 59 s (3 steps) to 4.4 min (5 steps) on 16 vCPUs, summing to 12 min.", "r²SCAN+rVV10 relaxation in a fixed cell for the elastic constants, with its SCF unconverged (14 atoms, 1,400 k-points, spin-polarised): 2.3 min on 16 vCPUs (AMD EPYC).", "HSE06+D3 relaxation in a fixed cell for the elastic constants (14 atoms, 108 k-points, spin-polarised, 4 steps): 4.6 min on 16 vCPUs (AMD EPYC).", "HSE06+D3 relaxation in a fixed cell for the elastic constants, with its SCF unconverged, 3 runs (14 atoms, 108 k-points, spin-polarised): 71 s to 2.5 min each on 16 vCPUs (AMD EPYC), summing to 5.0 min.", "Together these used 6.4 vCPU-hours."]}}